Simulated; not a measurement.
{"subject": "Diffusion of one P adatom on monolayer MoS₂", "series": ["Adatoms on monolayer MoS₂, in which the adatom changes", "P adatoms on free-standing monolayers, in which the monolayer changes"], "substrate": "The cell has Mo₁₆S₃₂ and one adatom, in 12.69 × 12.69 Å at 60°, and is 18.6 Å high. The sheet is free-standing, with no atom held, and its unstrained r²SCAN+rVV10 lattice constant is 3.172 Å. The clean slab was relaxed in each semilocal method, also from one random shake, which found nothing lower by over 0.02 eV.", "method": {"r²SCAN+rVV10": "Plane-wave PAW in the DFT code, with a cutoff of 450 eV (the middle of a smooth one), 2 × 2 k-points centred on Γ, Gaussian smearing of 0.01 eV extrapolated to zero, and a dipole correction. Spin is collinear, with a free moment. Each site and saddle is converged to 0.03 eV/Å on DFT's own forces, and each saddle's DFT curvature along its path is negative or nearly zero, unless a doubt says otherwise. Forces had an SCF tolerance of 1e-6 eV an atom, which is looser than the default. Each energy had the default, and the program's search for lower electronic states.", "rev-vdW-DF2": "Converged in the same way at its own lattice constant (-0.1%), with a cutoff of 420 eV. Its points began at r²SCAN+rVV10's, and it had no search of its own for other sites or paths.", "PBEsol": "Converged in the same way at its own lattice constant (-1.0%), with a cutoff of 420 eV. Its points began at r²SCAN+rVV10's, and it had no search of its own for other sites or paths.", "HSE06+D3(BJ)": "Single points on r²SCAN+rVV10's structures, at 420 eV, with the search for lower electronic states. D3 has its published weights, under which its coefficients can jump along a path, so the barriers are HSE06's without it. Only each route's highest saddle was repeated.", "search": "The learned potential PET-MAD-S v1.6.0, corrected to this case's 20 r²SCAN+rVV10 points, proposed the structures. From 6 unlike places it found 1 site and traced 1 path between sites. Exchange with the surface's atoms isn't covered. Every energy here is DFT's, but which sites a saddle joins, and the stability of each point in other directions, rest on that corrected potential.", "left_out": "The energies have no zero-point or thermal part, and no spin–orbit coupling. The cell is neutral, and the surface has no defects but those named."}, "known_errors": ["Against 87 measured barriers on flat faces, mostly of metals, r²SCAN+rVV10's median error is 26% (0.08 eV), more often too high than too low, which misses our mark of 20%. Between cases that share an adatom or a substrate and differ by over 0.1 eV, it has the right order in 169 of 186 pairs, with a mean error of 47% of the mean difference. The measurements have errors too, and those of different laboratories sometimes differ severalfold. Only 9 of them aren't on metals (Ge(001), Si(001), TiO2(110), graphene), and there the median error is 31% (0.09 eV), or 26% in PBEsol.", "Against 26 measured adsorption energies of metal atoms, nearly all on metals, r²SCAN+rVV10's median error is 26% (0.53 eV; always guessing the measured median gives 15%), and it binds too strongly in 21. That misses our mark of 10%.", "A harder search from other starts, begun on another potential, was made for 10 random cases of this sort. It changed 1 of 8 barriers by over 0.03 eV (+0.03 eV), and 1 more had a value in only one of the searches. Rearranged structures are only met by chance, and it met one over 0.1 eV below the usual search's lowest in none of those cases. In one its lowest site was 0.4 eV (15%) higher.", "In 5 random cases on sheets, a wider cell changed barriers by a mean of 0.01 eV (2% of their mean size) and at most 0.02 eV, and adsorption energies by a mean of 0.03 eV (1% of their mean size) and at most 0.08 eV. In 1 case the larger cell gave no barrier."], "meanings": "An adsorption energy is from the clean slab and the free atom, and is negative where the atom binds. A barrier for hopping is the highest saddle on the lowest route that was found from the adatom's lowest site to a copy of it, less that site's energy. A structure counts as rearranged, and not as a site, if an atom of the slab has left its place, or if the adatom lies over 2 Å below where it would touch the slab from above (by covalent radii).", "energies_eV": {"barrier for hopping, in the easiest direction": {"r²SCAN+rVV10": 0.608, "rev-vdW-DF2": 0.48, "PBEsol": 0.338, "HSE06": 0.583}, "adsorption energy": {"r²SCAN+rVV10": -0.777, "rev-vdW-DF2": -0.927, "PBEsol": -1.03, "HSE06+D3(BJ)": -0.873}}, "agreement_between_methods": ["The barrier for hopping spans 0.270 eV among these 4 methods, or 54% of their mean size.", "The adsorption energy spans 0.253 eV among these 4 methods, or 28% of their mean size.", "They agree on the sign of each energy that more than one of them gives."], "rates_per_second": {"about": "At 25, 100, 250 and 400 °C, for crossing one copy of that saddle from the site that its barrier counts from, by transition-state theory with no tunnelling or recrossing. Every method takes r²SCAN+rVV10's prefactors, which treat the adatom alone, on a held slab, as a quantum harmonic oscillator. The prefactors haven't been checked against measurements, and an error of 0.1 eV in a barrier changes a rate 49-fold at 25 °C and 5.6-fold at 400 °C.", "hopping, in the easiest direction": {"prefactor": "8.1e11, 8.0e11, 8.0e11, 7.9e11 (from vibrations of 1.1, 2.9 and 11.6 THz at the site, and 4.9 and 9.4 THz across the saddle)", "r²SCAN+rVV10": "4.3e1, 4.9e3, 1.1e6, 2.2e7", "rev-vdW-DF2": "6.2e3, 2.6e5, 1.9e7, 2.0e8", "PBEsol": "1.6e6, 2.2e7, 4.4e8, 2.3e9", "HSE06": "1.1e2, 1.1e4, 1.9e6, 3.4e7", "fastest_over_slowest": "3.7e4, 4.4e3, 4.0e2, 1.1e2"}}, "routes_in_r²SCAN+rVV10": {"barrier for hopping, in the easiest direction": "Routes of this height span the whole plane. On the corrected potential one of them has 1 move, of 3.2 Å, and advances by (-3.2, 0.0) Å."}, "sites_and_saddles_in_r²SCAN+rVV10": {"lowest site": {"place": "the site above S", "nearest_neighbours_A": "1 S at 2.01", "height_over_the_clean_slab's_outermost_atom_A": 2.0, "most_displaced_atom_of_the_slab": "Mo, by 0.05 Å", "adatom's_Bader_charge_e": 0.39, "adatom's_Hirshfeld_moment_muB": 0.75, "cell's_moment_muB": 1.0, "highest_filled_and_lowest_empty_level_at_the_sampled_k_points_from_the_vacuum_eV": {"r²SCAN+rVV10": [-5.41, -4.81], "HSE06+D3(BJ)": [-5.61, -4.53]}, "atoms_around_the_adatom_A": "P 0.00 0.00 0.00; S 0.05 -0.04 -2.01; S -1.54 2.72 -2.00; S -3.13 -0.04 -2.00; S 1.63 2.72 -2.00; S -1.55 -2.78 -2.00; S 3.21 -0.04 -2.01; S 1.64 -2.77 -2.01; Mo 0.03 1.82 -3.56; Mo -1.57 -0.96 -3.56; Mo 1.66 -0.97 -3.59"}, "saddle of the hop": {"energy_over_the_lowest_site_eV": 0.608, "place": "0.8 Å from a hexagon's centre", "nearest_neighbours_A": "2 S at 2.17", "height_over_the_clean_slab's_outermost_atom_A": 1.66, "most_displaced_atom_of_the_slab": "S, by 0.13 Å", "adatom's_Bader_charge_e": 0.38, "adatom's_Hirshfeld_moment_muB": 0.23, "cell's_moment_muB": 1.0, "highest_filled_and_lowest_empty_level_at_the_sampled_k_points_from_the_vacuum_eV": {"r²SCAN+rVV10": [-5.0, -4.54], "HSE06+D3(BJ)": [-5.14, -4.28]}, "adatom's_rough_share_of_the_motion_along_the_path": 0.91, "atoms_around_the_adatom_A": "P 0.00 0.00 0.00; S 1.48 -0.05 -1.58; S -1.49 -0.05 -1.58; S -0.01 2.70 -1.68; S -0.01 -2.86 -1.69; Mo -0.01 -1.04 -3.25; Mo 1.56 1.78 -3.23; Mo -1.57 1.78 -3.23"}}, "clean_surface": {"band_edges_on_a_Γ_centred_3x3_mesh_from_the_vacuum_eV": {"r²SCAN+rVV10": [-6.16, -4.39], "HSE06+D3(BJ)": [-6.38, -4.23]}, "the_same_at_the_k_points_of_the_adatom's_runs,_which_can_miss_the_edges": {"r²SCAN+rVV10": [-6.16, -4.21], "HSE06+D3(BJ)": [-6.42, -4.01]}}, "free_atom": {"moment_muB": {"r²SCAN+rVV10": 3.0, "rev-vdW-DF2": 3.0, "PBEsol": 3.0, "HSE06+D3(BJ)": 3.0}}, "run_times": ["r²SCAN+rVV10 scan of a sheet's lattice constant in the DFT code (3 atoms): 13 s on 8 vCPUs (AMD EPYC).", "r²SCAN+rVV10 relaxation of a clean slab (48 atoms): 111 s on 16 vCPUs (AMD EPYC).", "search for sites and paths on the learned potential PET-MAD-S v1.6.0 (49 atoms): 342 s on 8 vCPUs (AMD EPYC).", "r²SCAN+rVV10 single points that steer the search in the DFT code, 4 runs (49 atoms): 33 to 736 s each on 16 vCPUs (AMD EPYC, Intel Xeon).", "search for sites and paths on the learned potential PET-MAD-S v1.6.0, corrected to the DFT points so far, 2 runs (49 atoms): 284 to 432 s each on 8 vCPUs (AMD EPYC, Intel Xeon).", "r²SCAN+rVV10 points that settle a minimum, and its search for lower states, in the DFT code (49 atoms): 548 s on 16 vCPUs (Intel Xeon).", "r²SCAN+rVV10 points that settle a saddle, and its search for lower states, in the DFT code (49 atoms): 763 s on 16 vCPUs (AMD EPYC 9755).", "r²SCAN+rVV10 single point of a clean slab, with the search for lower states, in the DFT code (48 atoms): 105 s on 16 vCPUs (AMD EPYC).", "r²SCAN+rVV10 states of a free atom in the DFT code (1 atoms): 36 s on 8 vCPUs (AMD EPYC).", "r²SCAN+rVV10 single point of a clean slab, for its band edges, in the DFT code (48 atoms): 6 s on one H200.", "r²SCAN+rVV10 single points for the adatom's vibrations in the DFT code, 2 runs (49 atoms): 212 to 492 s each on 16 vCPUs (Intel Xeon).", "rev-vdW-DF2 scan of a sheet's lattice constant in the DFT code (3 atoms): 16 s on 8 vCPUs (AMD EPYC).", "rev-vdW-DF2 relaxation of a clean slab, 2 runs (48 atoms): 12 to 43 s each on 16 vCPUs (AMD EPYC).", "rev-vdW-DF2 single point of a clean slab, with the search for lower states, in the DFT code (48 atoms): 37 s on 16 vCPUs (AMD EPYC).", "rev-vdW-DF2 states of a free atom in the DFT code (1 atoms): 26 s on 8 vCPUs (AMD EPYC).", "rev-vdW-DF2 points that settle a minimum, and its search for lower states, in the DFT code (49 atoms): 943 s on 16 vCPUs (Intel Xeon).", "rev-vdW-DF2 points that settle a saddle, and its search for lower states, in the DFT code (49 atoms): 311 s on 16 vCPUs (Intel Xeon).", "PBEsol scan of a sheet's lattice constant in the DFT code (3 atoms): 12 s on 8 vCPUs (AMD EPYC).", "PBEsol relaxation of a clean slab, 2 runs (48 atoms): 7 to 41 s each on 16 vCPUs (AMD EPYC).", "PBEsol single point of a clean slab, with the search for lower states, in the DFT code (48 atoms): 29 s on 16 vCPUs (AMD EPYC).", "PBEsol states of a free atom in the DFT code (1 atoms): 12 s on 8 vCPUs (AMD EPYC).", "PBEsol points that settle a minimum, and its search for lower states, in the DFT code (49 atoms): 228 s on 16 vCPUs (AMD EPYC).", "PBEsol points that settle a saddle, and its search for lower states, in the DFT code (49 atoms): 204 s on 16 vCPUs (AMD EPYC).", "HSE06+D3(BJ) single point of a clean slab, with the search for lower states, in the DFT code (48 atoms): 26 s on one H100.", "HSE06+D3(BJ) states of a free atom in the DFT code (1 atoms): 20 s on 8 vCPUs (AMD EPYC).", "HSE06+D3(BJ) single point of a clean slab, for its band edges, in the DFT code (48 atoms): 9 s on one H100.", "HSE06+D3(BJ) single points, with the search for lower states, in the DFT code (49 atoms): 71 s on one H100."]}